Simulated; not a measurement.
{"formula": "Ba6W2ON6", "space_group": "R-3", "property": "effective masses", "method": {"name": "r²SCAN without spin–orbit coupling or phonons, as the bare bands' conductivity masses, averaged over each edge's carriers at 300 K", "program": "The DFT code and BoltzTraP2 26.3.1", "known_error": "In our tests against HSE06 with spin–orbit coupling, r²SCAN's mean masses were 8% off for the electrons of 12 semiconductors and 13% off for the holes of nine, which were mostly too light."}, "notes": ["A carrier's mass is the harmonic mean over directions.", "The distance to the next band is the least at one k-point, among the states within 0.1 eV of the edge.", "Coordinates of k are in the reciprocal axes of the conventional cell."], "structure": {"cell": {"a": 8.127, "c": 17.644}, "sites": [["Ba", "18f", 0.0237, 0.4331, 0.7499], ["W", "6c", 0, 0, 0.2527], ["O", "3a", 0, 0, 0], ["N", "18f", 0.0171, 0.2344, 0.2413]], "relaxed_in": "r²SCAN", "starting_structure": "a calculated one from the Open Quantum Materials Database"}, "values": {"electron_mass_mₑ": 1.8, "electron_masses_by_direction_mₑ": {"in the ab plane": 1.8, "along c": 2.0}, "electron_density_of_states_mass_mₑ": 3.3, "effective_density_of_conduction_states_at_300_K_per_cm3": 1.5e+20, "conduction_bottom_at": "zone-boundary point k = (0, 0.5, 1)", "distance_to_the_next_conduction_band_eV": 0.86, "hole_mass_mₑ": 1.8, "hole_masses_by_direction_mₑ": {"in the ab plane": 1.9, "along c": 1.7}, "hole_density_of_states_mass_mₑ": 2.2, "effective_density_of_valence_states_at_300_K_per_cm3": 8e+19, "valence_top_at": "near k = (0, 0, 1.33)", "distance_to_the_next_valence_band_eV": 0.05}, "ground_state": {"method": "r²SCAN", "program": "dft", "energy_above_hull_meV_per_atom": 80, "magnetic_order": "none"}, "notes_on_the_results": {"notes": ["The remaining notes are on the crystal's structure and ground state.", "At its size, the gap in r²SCAN is typically 20 to 40% too narrow, by our tests, and can be under half the real one."]}, "run_times": {"this_property": ["r²SCAN single point with band energies, 2 runs (15 atoms, 3×3×3 k-mesh): 10 s (bands at 1 k-point) and 14 s (bands at 30 k-points) on 4 vCPUs (AMD EPYC).", "r²SCAN single point with band energies, 4 runs (15 atoms, 3×3×3 k-mesh): from 14 s (bands at 228 k-points) to 19 s (bands at 320 k-points) on 16 vCPUs (AMD EPYC), summing to 65 s.", "BoltzTraP2, band interpolation and Boltzmann transport (15 atoms, 3 bands, 486 irreducible k-points): 4 s on 4 vCPUs (AMD EPYC).", "Together these used 19 vCPU-minutes."]}}